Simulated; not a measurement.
{"formula": "SrCaMgP2", "space_group": "Cmc2_1", "property": "Raman spectrum", "method": {"name": "harmonic modes at Γ, from force constants by displacements in r²SCAN+rVV10, and Born charges and Raman tensors by perturbation theory in r²SCAN, with Placzek's formula for a powder's areas at 532 nm and 300 K, off resonance", "program": "The DFT code, with our own scripts for the modes, their symmetries and their areas", "known_error": "In our tests on 40 insulators, half of 110 measured Raman lines were met within 1.4%, and nine in ten within 7%; the line of largest area was the one that is measured strongest in 8 of 10 crystals (whose spectra we took from memory), and no efficiency was set against a measured one."}, "notes": ["Strongest means of largest area. Widths aren't calculated, and a narrow line may stand taller.", "Only a few kinds of bond are examined in naming a mode's motion, so it may also stretch others.", "Stability away from Γ wasn't calculated.", "The remaining notes are on the crystal's structure and ground state.", "The gap in r²SCAN+rVV10 is typically 20 to 30% too narrow, by our tests."], "caution": "Some of these results are doubtful; see the notes after them.", "structure": {"cell": {"a": 4.263, "b": 16.576, "c": 6.967}, "sites": [["Sr", "4a", 0, 0.2002, 0], ["Ca", "4a", 0, 0.0303, 0.3127], ["Mg", "4a", 0, 0.4048, 0.1521], ["P", "4a", 0, 0.1683, 0.5574], ["P", "4a", 0, 0.4431, 0.5201]], "relaxed_in": "r²SCAN+rVV10", "starting_structure": "a calculated one from the Open Quantum Materials Database"}, "values": {"lines_allowed_by_symmetry": 27, "strongest_line_cm-1": 185, "strongest_line_percent_of_area": 15, "strongest_line_efficiency_1e-9_per_cm_per_sr": 190, "total_efficiency_1e-9_per_cm_per_sr": 1300, "lines": [{"frequency_cm-1": 91, "symmetry": "A1", "area_percent_of_strongest": 85, "kinetic_energy_and_motion": "Sr 64%, P 16%"}, {"frequency_cm-1": 93, "symmetry": "A2", "area_percent_of_strongest": 7, "kinetic_energy_and_motion": "Sr 97%"}, {"frequency_cm-1": 104, "symmetry": "B2", "area_percent_of_strongest": 3, "kinetic_energy_and_motion": "Sr 93%"}, {"frequency_cm-1": 107, "symmetry": "B1", "area_percent_of_strongest": 3, "kinetic_energy_and_motion": "Sr 54%, Ca 29%"}, {"frequency_cm-1": 115, "symmetry": "A1", "area_percent_of_strongest": 16, "kinetic_energy_and_motion": "Sr 66%, Ca 15%"}, {"frequency_cm-1": 146, "symmetry": "A1", "area_percent_of_strongest": 6, "kinetic_energy_and_motion": "Ca 65%, P 26%"}, {"frequency_cm-1": 150, "symmetry": "B2", "area_percent_of_strongest": 5, "kinetic_energy_and_motion": "P 62%, Mg 20%"}, {"frequency_cm-1": 166, "symmetry": "B2", "area_percent_of_strongest": 4, "kinetic_energy_and_motion": "Sr 54%, P 33%"}, {"frequency_cm-1": 169, "symmetry": "A2", "area_percent_of_strongest": 39, "kinetic_energy_and_motion": "Ca 84%"}, {"frequency_cm-1": 179, "symmetry": "A2", "area_percent_of_strongest": 36, "kinetic_energy_and_motion": "P 51%, Mg 31%, Ca 16%"}, {"frequency_cm-1": 185, "symmetry": "A1", "area_percent_of_strongest": 100, "kinetic_energy_and_motion": "P 58%, Sr 15%"}, {"frequency_cm-1": 195, "symmetry": "B2", "area_percent_of_strongest": 24, "kinetic_energy_and_motion": "Ca 50%, Mg 37%"}, {"frequency_cm-1": 202, "symmetry": "B1", "area_percent_of_strongest": 8, "kinetic_energy_and_motion": "P 58%, Mg 24%"}, {"frequency_cm-1": 207, "symmetry": "A2", "area_percent_of_strongest": 12, "kinetic_energy_and_motion": "P 98%"}, {"frequency_cm-1": 208, "symmetry": "A1", "area_percent_of_strongest": 38, "kinetic_energy_and_motion": "Mg 45%, Ca 39%, P 15%"}, {"frequency_cm-1": 213, "symmetry": "A1", "area_percent_of_strongest": 34, "kinetic_energy_and_motion": "P 62%, Ca 19%"}, {"frequency_cm-1": 234, "symmetry": "B1", "area_percent_of_strongest": 11, "kinetic_energy_and_motion": "P 63%, Ca 36%"}, {"frequency_cm-1": 243, "symmetry": "B2", "area_percent_of_strongest": 10, "kinetic_energy_and_motion": "P 74%"}, {"frequency_cm-1": 249, "symmetry": "A1", "area_percent_of_strongest": 36, "kinetic_energy_and_motion": "P 73%, Mg 22%"}, {"frequency_cm-1": 250, "symmetry": "B2", "area_percent_of_strongest": 17, "kinetic_energy_and_motion": "Ca 50%, P 48%"}, {"frequency_cm-1": 266, "symmetry": "A1", "area_percent_of_strongest": 59, "kinetic_energy_and_motion": "P 72%, Mg 24%; stretches Mg–P"}, {"frequency_cm-1": 280, "symmetry": "B2", "area_percent_of_strongest": 46, "kinetic_energy_and_motion": "P 88%"}, {"frequency_cm-1": 294, "symmetry": "B2", "area_percent_of_strongest": 8, "kinetic_energy_and_motion": "Mg 36%, Ca 36%, P 26%; stretches Mg–P"}, {"frequency_cm-1": 313, "symmetry": "B2", "area_percent_of_strongest": 4, "kinetic_energy_and_motion": "Mg 63%, P 30%; stretches Mg–P"}, {"frequency_cm-1": 334, "symmetry": "A1", "area_percent_of_strongest": 58, "kinetic_energy_and_motion": "Mg 54%, P 36%; stretches Mg–P"}, {"frequency_cm-1": 352, "symmetry": "B1", "area_percent_of_strongest": 5, "kinetic_energy_and_motion": "Mg 61%, P 38%; stretches Mg–P"}, {"frequency_cm-1": 352, "symmetry": "A2", "area_percent_of_strongest": "<1", "kinetic_energy_and_motion": "Mg 60%, P 40%; stretches Mg–P"}], "optical_modes_by_where_symmetry_allows_them": {"Raman": "5A2", "Raman and infrared": "9A1 + 4B1 + 9B2"}, "mean_electronic_permittivity": 7.09}, "ground_state": {"method": "r²SCAN+rVV10", "program": "dft", "energy_above_hull_meV_per_atom": 0, "magnetic_order": "none"}, "notes_on_the_results": {"notes": ["The line at 91 cm⁻¹ is 85% as strong as the strongest, so a small error could make them change places.", "In the vibration at 185 cm⁻¹, with the largest move of an atom taken as 0.1 Å, the first-order changes of length include +0.02 to +0.04 Å for Mg–P (2.54 to 2.68 Å long, and changing most at 2.68), −0.03 to +0.02 Å for Ca–P (2.85 to 2.98 Å long) and −0.07 to +0.08 Å for Sr–P (3.07 to 3.19 Å long, and changing most at 3.13).", "For the three strongest lines, the sites with at least 15% of the kinetic energy are: P1 (56%) and Sr (15%) in the A1 line at 185 cm⁻¹; Sr (64%) in the A1 line at 91 cm⁻¹; P2 (70%) and Mg (24%) in the A1 line at 266 cm⁻¹. An element's sites are numbered in the structure's order.", "With a least direct gap of only 1.67 eV in r²SCAN+rVV10, the Raman strengths are rough, and in our test a gap of 1.2 eV gave ZnO the wrong strongest line. They grow fast as a gap narrows, so any error in the gap shows in them, and a laser of 2.33 eV that is near the real gap, or above it, gives other strengths, by resonance.", "Polar modes are given at their transverse frequencies, with only the Raman area that is scattered within about 15 cm⁻¹ of those. Their longitudinal and oblique waves scatter at other frequencies, up to 394 cm⁻¹, and are left out of the lines, the total and the shares."]}, "run_times": {"this_property": ["r²SCAN+rVV10 finite-difference Γ-point phonons with their ground state (10 atoms, 60 k-points): 51 s on 16 vCPUs (AMD EPYC).", "r²SCAN DFPT permittivity and Born charges with their ground state (10 atoms, 60 k-points, 270-point k-mesh for the density and further k-points of its own for the field's response): 49 s on 16 vCPUs (AMD EPYC).", "r²SCAN DFPT Raman tensors and χ⁽²⁾ with their ground state (10 atoms, 48 k-points, 162-point k-mesh for the density and further k-points of its own for the field's response): 4.4 min on 16 vCPUs (AMD EPYC).", "Together these used 97 vCPU-minutes."]}}